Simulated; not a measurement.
{"formula": "Mn", "space_group": "P4_132", "property": "magnetic ground state among collinear orders", "method": {"name": "r²SCAN", "program": "dft", "known_error": "On metals of V to Ni other than oxides and halides in our tests, it told rightly whether a magnet has a net moment or is an antiferromagnet in 82 of 96, made strong magnets' net moments 14% too large on average, and gave moments to 13 of 22 that have no magnetic order. Its competing phases and elements may have used one too. Put on one zero, their energies agreed within 0.13 meV per atom in nine of ten, but about one magnetic run in fifty ended in another state."}, "notes": ["The moments are spins alone, and a site's is that within a sphere whose radius is about 0.4 of its atom's shortest bond.", "A label such as Mn1 counts that element's sites, in the structure's order.", "A real form can lie above another if it is made at high pressure or temperature. DFT can also misrank two forms, as r²SCAN puts rutile above anatase, and hcp Co above bcc.", "r²SCAN can give a metal moments that are too large, or that the real one lacks, and can choose the wrong order.", "r²SCAN's large moments on Mn made several metals' volumes over 5% too large in our tests."], "caution": "Some of these results are doubtful; see the notes after them.", "structure": {"cell": {"a": 6.586}, "sites": [["Mn", "8c", 0.0594, 0.0594, 0.0594], ["Mn", "12d", 0.125, 0.1975, 0.4475]], "relaxed_in": "r²SCAN", "starting_structure": "a measured one from the Crystallography Open Database"}, "values": {"magnetic_order": "antiferromagnetic", "kind_of_order_is_decided_in_this_method": true, "net_moment_μB_per_formula_unit": 0.0, "site_moments_μB": {"Mn1": [3.15, -3.15], "Mn2": [3.76, -3.76]}, "list_of_orders": [{"order": "the ground state's order (spins opposed in 2/3 of the Mn1–Mn1 pairs at 2.47 Å and all of the Mn1–Mn2 pairs at 2.69 Å)", "energy_meV_per_magnetic_atom": -348}, {"order": "spins opposed in 2/3 of the Mn1–Mn1 pairs at 2.47 Å and 2/3 of the Mn1–Mn2 pairs at 2.69 Å", "energy_meV_per_magnetic_atom": -343}, {"order": "spins opposed in all of the Mn1–Mn1 pairs at 2.47 Å and half of the Mn1–Mn2 pairs at 2.69 Å", "energy_meV_per_magnetic_atom": -328}, {"order": "parallel spins", "energy_meV_per_magnetic_atom": 0}]}, "measured": ["Measurements find no magnetic order (quoted by Kaps et al., arXiv:cond-mat/0004493, 2000)."], "ground_state": {"method": "r²SCAN", "program": "dft", "energy_above_hull_meV_per_atom": 21}, "notes_on_the_results": {"notes": ["By their coarse meshes of k-points, the list's energies can be several meV off.", "Its volume ends 13% larger than in the measured structure from which it began, which is beyond the usual error.", "The crystal lies 21 meV per atom above another structure of this formula, in space group Im-3m.", "Spins are opposed in 2/3 of the Mn1–Mn1 pairs at 2.48 Å and in all of the Mn1–Mn2 pairs at 2.68 Å.", "This is the lowest state found from 11 collinear starts. The list's distances and energies, per Mn, are from rougher runs with fewer k-points, on one structure close to the final one. With the two compared states relaxed and with the full k-points, this state lies 163 meV per Mn below the state that parallel spins led to. Some spins of a parallel start turned over by themselves, so there is no relaxed parallel state to compare with. The list leaves out further states, from −261 up.", "By our own fit to the orders' energies, the couplings compete. So a non-collinear order, which this search leaves out, is likely to be lower.", "In its magnetic order, a distortion strains the crystal by up to 0.9% and shifts atoms by up to 0.04 Å, which is averaged out in the structure that is given."]}}